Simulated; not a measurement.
{"formula": "NiBO3", "space_group": "R-3c", "property": "band gap", "method": {"name": "HSE06, without phonons or spin–orbit coupling", "program": "dft", "known_error": "In our tests HSE06 and r²SCAN disagreed on which magnets are half-metals, as on Co₂MnSi and Co₂FeSi, and we have no test of one spin's gap against measurement."}, "notes": ["Those differ slightly, which adds to the error of any difference between the runs, and can by itself fail a check.", "HSE06 exaggerates a metal's splitting of the spins, and can make a half-metal of one that really has no such gap, or no moments.", "The calculation keeps the crystal's symmetry, so it could miss a gap that needs orbitals or charges to order, or atoms to pair.", "The remaining notes are on the crystal's structure and ground state.", "r²SCAN+U can choose the wrong magnetic order, or give one to a crystal that really has none."], "caution": "The crystal's structure or ground state is in some doubt; see the notes after the results.", "structure": {"cell": {"a": 4.531, "c": 14.175}, "sites": [["Ni", "6b", 0, 0, 0], ["B", "6a", 0, 0, 0.25], ["O", "18e", 0.3028, 0, 0.25]], "relaxed_in": "r²SCAN+U (U = 2.4 eV on Ni)", "starting_structure": "a calculated one from the Open Quantum Materials Database"}, "values": {"band_gap_eV": 0.0, "gap_of_one_spin_eV": 4.35, "sizes_of_the_largest_moments_within_atomic_spheres_μB": {"Ni": 1.26}}, "ground_state": {"method": "r²SCAN+U", "program": "dft", "energy_above_hull_meV_per_atom": 80, "band_gap_eV": 0.0, "magnetic_order": "ferromagnetic"}, "notes_on_the_results": {"notes": ["The valence and conduction bands overlap, by at least 0.41 eV.", "It is a half-metal in HSE06: the minority spin has a gap of 4.35 eV, with the Fermi level about 0.9 eV above the gap's lower edge.", "In r²SCAN+U it is a half-metal too.", "The remaining notes are on the crystal's structure and ground state.", "The crystal comes out as a metal with its U, which suits insulators: a U favours moments, and an order of charges or orbitals that would open a gap can be missed."]}, "run_times": {"this_property": ["HSE06 single point with band energies, 2 runs (10 atoms, 196 k-points, bands at 13 k-points, spin-polarised): 4.2 to 4.5 min each on 16 vCPUs (AMD EPYC).", "PBEsol+U single point, 5 runs (10 atoms, 36 k-points, spin-polarised): 4 to 7 s each on 4 vCPUs (AMD EPYC), summing to 28 s.", "PBEsol+U search for the lowest filling of the orbitals (10 atoms, 36 k-points, spin-polarised, light settings): 4 s on 4 vCPUs (AMD EPYC).", "PBEsol+U single point (10 atoms, 36 k-points, spin-polarised): 7 s on 4 vCPUs (AMD EPYC).", "Together these used 2.4 vCPU-hours."]}}